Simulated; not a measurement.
{"formula": "K5Nb(CN)8", "space_group": "I-4", "property": "dielectric response", "method": {"name": "r²SCAN perturbation theory, at 0 K", "program": "dft"}, "notes": ["The indices and the reflectance, at normal incidence, hold well below the gap and above the vibrations, and the polarisability is by Clausius and Mossotti's relation. A single permittivity is a mean over directions, and the single index and the reflectance follow from the mean electronic permittivity. The principal indices are listed lowest first, and the birefringence is their spread.", "Tensors have x along a and y in the plane of a and b, and a Born tensor is that of the atom at its site's listed position, with a row for each direction of the field. An element's sites are numbered in the structure's order.", "The listed frequencies are harmonic, at Γ and transverse, with each degenerate set given once, and a negative one is imaginary. Stability away from Γ wasn't calculated.", "The remaining notes are on the crystal's structure and ground state.", "The gap in r²SCAN is typically 20 to 30% too narrow, by our tests."], "caution": "Some of these results are doubtful; see the notes after them.", "structure": {"cell": {"a": 9.197, "c": 9.091}, "sites": [["K", "2a", 0, 0, 0], ["K", "8g", 0.1283, 0.2313, 0.6447], ["Nb", "2c", 0, 0.5, 0.25], ["C", "8g", 0.0341, 0.364, 0.0465], ["C", "8g", 0.0651, 0.274, 0.3077], ["N", "8g", 0.0471, 0.2963, 0.9387], ["N", "8g", 0.1006, 0.1536, 0.3303]], "relaxed_in": "r²SCAN", "starting_structure": "a measured one from the Crystallography Open Database"}, "values": {"static_permittivity": null, "electronic_permittivity": 2.88, "ionic_permittivity": null, "refractive_index": 1.7, "principal_refractive_indices": [1.669, 1.71, 1.71], "birefringence": 0.041, "reflectance_below_the_gap": 0.067, "electronic_polarisability_Å3_per_formula_unit": 35.3, "static_permittivity_tensor": null, "electronic_permittivity_tensor": [[2.92, 0, 0], [0, 2.92, 0], [0, 0, 2.78]], "born_charges_e": [{"site": "K1", "mean": 1.24, "tensor": [[1.39, -0.11, 0], [0.11, 1.39, 0], [0, 0, 0.95]]}, {"site": "K2", "mean": 1.24, "tensor": [[1.37, -0.14, 0.09], [-0.15, 1.06, -0.14], [0.01, -0.16, 1.28]]}, {"site": "Nb", "mean": -0.8, "tensor": [[-1.19, -0.02, 0], [0.02, -1.19, 0], [0, 0, -0.04]]}, {"site": "C1", "mean": 0.31, "tensor": [[-0.01, -0.04, -0.14], [-0.03, 0.22, 0.62], [-0.07, 0.36, 0.73]]}, {"site": "C2", "mean": 0.66, "tensor": [[0.39, -0.36, 0.12], [-0.39, 1.65, -0.44], [0.15, -0.5, -0.07]]}, {"site": "N1", "mean": -1.04, "tensor": [[-0.68, 0.07, 0.12], [0.09, -1.01, -0.67], [0.09, -0.56, -1.43]]}, {"site": "N2", "mean": -1.28, "tensor": [[-0.85, 0.46, -0.07], [0.41, -2.24, 0.31], [-0.16, 0.37, -0.75]]}], "infrared_active_frequencies_cm-1": [-10, 41, 58, 99, 109, 109, 120, 128, 136, 138, 140, 167, 167, 176, 182, 185, 312, 321, 328, 335, 348, 348, 402, 434, 450, 452, 475, 496, 2074, 2081, 2132, 2135], "permittivity_that_each_adds": null, "other_optical_frequencies_cm-1": [90, 96, 119, 135, 152, 159, 201, 320, 334, 359, 399, 418, 467, 2110, 2150], "highest_polar_longitudinal_frequency_cm-1": 2140}, "ground_state": {"method": "r²SCAN", "program": "dft", "energy_above_hull_meV_per_atom": 141, "magnetic_order": "none"}, "notes_on_the_results": {"notes": ["The static permittivity is too unsure to count as a result. A polar vibration, at 10i cm⁻¹, is too near zero to tell whether the crystal would distort, since for such a vibration a real frequency under 22 cm⁻¹ can't be told from an imaginary one. From the electrons and the real vibrations alone, the static permittivity would be 6.13 in the plane of a and b and 4.57 along c, with a mean of 5.61. That leaves out a polar vibration that came out imaginary or at zero, so a real crystal's value may be far higher for a field along that vibration's dipole.", "The lowest optical vibration's kinetic energy is 90% K, and the highest one's 55% C and 45% N.", "By site, the lowest vibration's kinetic energy is 83% K1."], "on_the_method": {"known_error": "In our tests against measurements, in r²SCAN, electronic permittivities under 5, in transition metals' compounds, were typically 10% off (4 crystals)."}}, "run_times": {"this_property": ["r²SCAN DFPT Γ-point phonons, permittivity and Born charges with their ground state (22 atoms, 45 k-points, further k-points of its own for the field's response): 70 s on 16 vCPUs (Intel Xeon)."]}}